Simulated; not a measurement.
{"molecule": "GeH3(vinyl)", "what": "The cross section and rate for the ionisation of vinylgermane by electrons, with its polarisability, in the gas", "formula": "C2H6Ge", "ligands": {"vinyl": "vinyl"}, "about": "Each species is calculated as one molecule in vacuum, in its lowest form found. Molecules are chosen to fill series, and some have never been made.", "series": ["The ions of MH3(vinyl), in the gas", "The ions of GeH3X, in the gas", "The ions of GeHₙ(vinyl), in the gas", "The ions of GeH₄₋ₙ(vinyl)ₙ, in the gas"], "method": {"structure": "The lowest form found of the neutral, a singlet, from starts that the learned potential OrbMol-v2 proposed. It was relaxed in ωB97X-D3(BJ), in PySCF.", "cross_section": "The binary-encounter-Bethe (BEB) model of Kim and Rudd (Phys. Rev. A 50, 3954), a formula with no fitted constant, on the binding and kinetic energies of Hartree–Fock orbitals from PySCF 2.15.1. Those are in def2-TZVP. The level with the largest share (99%) of the orbital that ωB97X-D3(BJ)'s ion lacks is moved to ωB97M-V's vertical ionisation energy, as is any that lies above that, and the others keep Hartree–Fock's energies, which are often too deep. The rates depend strongly on those levels, so they're rougher than the peak. It's the total over all the ions that a collision gives, but leaves out excitation followed by autoionisation. Orbitals of like energies are listed together. Atoms beyond Ne have that basis uncontracted, and SBKJC core potentials, after Huo and Kim (Chem. Phys. Lett. 319, 576). Ionisation from those cores is left out.", "on_G₀W₀'s_levels": "The same sum, on ωB97X-D3(BJ)'s orbitals in that basis, with their binding energies from PySCF's G₀W₀ (density-fitted, by analytic continuation), and with no level moved. Each estimates a band of the photoelectron spectrum, without spin–orbit coupling, though beyond about 20 eV a real band often breaks up into satellites. Levels that DFT puts deeper than 40 eV only keep DFT's energies, and are marked so. A level's make-up is Löwdin's, in the free atoms' orbitals.", "dipole_and_polarisability": "ωB97M-V without its VV10 term, in PySCF, with all electrons in x2c-TZVPPall and diffuse functions. The polarisability is the electronic part alone, from the dipole in small static fields."}, "checks_against_measurements": ["On 13 measured peak cross sections of main-group molecules (etchants, CO2 and halides of Si, Ga, Ge and Sn), BEB on Hartree–Fock's levels is off by a mean of 1.54 Å² (20.6%), and it misses the limits that were set beforehand (20% in values, 50% in their differences, and 85% of those with the right sign). Its mean signed error is -9.8%, and its largest is 3.71 Å². Its differences between related molecules are 38% off, and 10 of the 11 that are clearly not zero have the right sign. On those 13, BEB on G₀W₀'s levels is off by 22.7%, and misses the limits too. On 7 more (alcohols, oxides of nitrogen and C2H2), which are too few to judge, the two are off by 12.5% and 20.6%, or 16.1% and 19.5% with a rough value for SiMe4.", "The rates, and the cross sections away from the peak, aren't checked.", "On 240 measured photoelectron bands up to 20 eV, of 50 small closed-shell molecules with no metal (matched in order), G₀W₀ is off by a mean of 0.24 eV (1.6%) and at most 1.0 eV, which passes the limit of 3% that was set beforehand. On 58 measured first bands of closed shells, many with heavy atoms, G₀W₀ is off by a mean of 0.15 eV (1.3%) and at most 0.5 eV, which passes the limit of 3% that was set beforehand. Radicals' aren't checked.", "On 16 measured polarisabilities (of hydrides, halides, three metallocenes and OsO4), ωB97M-V is off by a mean of 0.31 Å³ (3.6%), which passes the limit of 6% that was set beforehand, as do its trends. It had no case like this one, so this counts as unchecked."], "vertical_ionisation_energy_eV": {"ωB97M-V": 10.16, "PBE0-D3(BJ)": 10.03, "r²SCAN-D4": 9.93, "B2GP-PLYP-D3(BJ)": 10.22, "CCSD(T)": 10.39}, "Hartree–Fock_orbitals_[binding_eV,kinetic_eV,electrons]": [[10.3, 25.4, 2, "moved to the ionisation energy"], [11.9, 26.3, 2], [12.8, 14.3, 4], [15.4, 30.5, 2], [17.0, 27.2, 2], [19.6, 18.1, 2], [21.8, 27.1, 2], [28.3, 40.1, 2], [305.7, 435.9, 4]], "BEB_cross_section_Å²": {"12 eV": 0.277, "15 eV": 1.45, "20 eV": 3.62, "30 eV": 6.72, "50 eV": 8.95, "70 eV": 9.24, "100 eV": 8.77, "200 eV": 6.69, "500 eV": 3.8, "1000 eV": 2.27}, "its_peak": {"eV": 66, "Å²": 9.25}, "BEB_rate_coefficient_for_Maxwellian_electrons_m³_per_s": {"kT = 2 eV": {"value": 2.1e-16, "with_the_methods'_highest_and_lowest_ionisation_energies": [2e-16, 2.3e-16]}, "kT = 3 eV": {"value": 1.9e-15, "with_the_methods'_highest_and_lowest_ionisation_energies": [1.8e-15, 2e-15]}, "kT = 5 eV": {"value": 1.3e-14, "with_the_methods'_highest_and_lowest_ionisation_energies": [1.2e-14, 1.3e-14]}, "kT = 10 eV": {"value": 6.7e-14, "with_the_methods'_highest_and_lowest_ionisation_energies": [6.6e-14, 6.8e-14]}}, "on_G₀W₀'s_levels": {"G₀W₀_levels_[binding_eV,kinetic_eV,electrons,make-up]": [[10.4, 26.6, 2, "83% C 2p"], [11.3, 26.7, 2, "47% C 2p, 29% H 1s"], [12.4, 14.9, 4, "52% H 1s, 37% Ge 4p"], [14.3, 31.4, 2, "59% C 2p, 30% H 1s"], [15.8, 27.2, 2, "61% C 2p, 29% H 1s"], [18.1, 22.1, 2, "36% H 1s, 28% C 2p"], [19.6, 23.9, 2, "29% H 1s, 25% Ge 4s"], [24.4, 40.4, 2, "65% C 2s"], [279.7, 435.4, 4, "99% C 1s", "DFT's"]], "BEB_cross_section_Å²": {"12 eV": 0.285, "15 eV": 1.64, "20 eV": 4.05, "30 eV": 7.4, "50 eV": 9.69, "70 eV": 9.94, "100 eV": 9.4, "200 eV": 7.13, "500 eV": 4.04, "1000 eV": 2.41}, "its_peak": {"eV": 65, "Å²": 9.96}, "BEB_rate_coefficient_for_Maxwellian_electrons_m³_per_s": {"kT = 2 eV": 2.3e-16, "kT = 3 eV": 2.1e-15, "kT = 5 eV": 1.4e-14, "kT = 10 eV": 7.4e-14}, "agreement": "Its first level, at 10.40 eV, is 2% above ωB97M-V's vertical ionisation energy. Its peak is 8% above that on Hartree–Fock's levels, and its rate at kT = 3 eV is 11% above theirs."}, "in_ωB97M-V": {"dipole_moment_D": 0.57, "mean_polarisability_Å³": 8.7}, "atoms_in_ωB97X-D3(BJ)_Å": "Ge 0.000 0.000 0.000; H 1.117 -0.598 0.866; H 0.348 1.453 -0.357; H -0.120 -0.798 -1.307; C -1.723 -0.593 2.227; C -1.655 -0.079 1.004; H -2.656 -0.635 2.783; H -0.847 -0.997 2.728; H -2.563 0.311 0.549", "run_times": ["ωB97X-D3(BJ) relaxations of a neutral species, with its vibrations, and its single points in four functionals and with spin–orbit coupling, and its ions at that structure, its Hartree–Fock orbitals and its dipole in small fields, in PySCF (9 atoms): 266 s on 4 vCPUs (Intel Xeon).", "ωB97X-D3(BJ) single points of a neutral and its cation, with the neutral's Hartree–Fock orbitals and G0W0 levels, in PySCF (9 atoms): 28 s on 4 vCPUs (Intel Xeon)."]}